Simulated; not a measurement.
{"series": "Capture at the levels of O_C–S_C in diamond", "what_changes": "the charge", "about": "These values are gathered from the members' own records, and the series may have further members that aren't given here. A pair of members is compared in the methods that have both. The methods disagree on it if two put it in opposite orders, each by more than any stated margin, and it's otherwise too close to tell if one is within that margin. Signs are counted likewise. A percentage is null where the mean size is within the margin. Agreement between methods doesn't show that they're right.", "quantities": [{"quantity": "the level above the valence band, in eV", "methods_and_checks": ["DFT, in supercells of 120 to 224 sites, with the screened hybrid HSE06, r²SCAN with 1/ε∞ of exact exchange (DD-r²SCAN), the middle-range hybrid HISS and plain r²SCAN. Each has its own band edges and its own curves, along the line between the two charges' minima. A small v is a vacancy. HSE06's levels passed their lab check, missing 55 measured ones, mostly in Si, Ge and GaN, by 0.13 eV on average (10% of the gap), while HISS's and r²SCAN's failed it. HSE06's differences within a host missed by 0.14 eV, nearly their own mean size, its only three in oxides were about 0.4 eV too shallow, and no gate oxide or silicon nitride was checked."], "members": [{"member": "(+2/+1)", "note": "Its own record has further notes.", "HSE06": 1.29, "DD-r²SCAN": 1.28, "HISS": 1.58, "r²SCAN": 0.7}, {"member": "(0/-1)", "note": "Its own record has further notes. At the charge 0 the O has left its site for the middle of a C–C bond, and the other guest has moved towards the emptied site, so the pair's name fits poorly. At the charge -1 the O has left its site for the middle of a C–C bond, and the other guest has moved towards the emptied site, so the pair's name fits poorly.", "HSE06": 4.03, "DD-r²SCAN": 4.09, "HISS": 4.48, "r²SCAN": 3.4}, {"member": "(-1/-2)", "note": "Its own record has further notes. At the charge -1 the O has left its site for the middle of a C–C bond, and the other guest has moved towards the emptied site, so the pair's name fits poorly. At the charge -2 the O has left its site for the middle of a C–C bond, and the other guest has moved towards the emptied site, so the pair's name fits poorly. It's outside the gap in r²SCAN.", "HSE06": 5.18, "DD-r²SCAN": 5.33, "HISS": 5.7, "r²SCAN": 4.54}], "agreement": {"margin": 0.03, "all methods": {"on_each_member's_sign": {"agree": 3, "disagree": 0}, "on_each_pair's_order": {"agree": 3, "disagree": 0}}, "DD-r²SCAN against HSE06": {"on_each_member's_sign": {"agree": 3, "disagree": 0}, "on_each_pair's_order": {"agree": 3, "disagree": 0}, "mean_difference": 0.0667, "mean_absolute_difference_as_percent_of_the_mean_size": 2.1, "mean_absolute_difference_in_changes_between_members_as_percent_of_their_mean_size": 4.1}, "HISS against HSE06": {"on_each_member's_sign": {"agree": 3, "disagree": 0}, "on_each_pair's_order": {"agree": 3, "disagree": 0}, "mean_difference": 0.42, "mean_absolute_difference_as_percent_of_the_mean_size": 12.0, "mean_absolute_difference_in_changes_between_members_as_percent_of_their_mean_size": 5.9}, "r²SCAN against HSE06": {"on_each_member's_sign": {"agree": 3, "disagree": 0}, "on_each_pair's_order": {"agree": 3, "disagree": 0}, "mean_difference": -0.62, "mean_absolute_difference_as_percent_of_the_mean_size": 17.7, "mean_absolute_difference_in_changes_between_members_as_percent_of_their_mean_size": 1.3}}}, {"quantity": "the mean of the two charges' relaxation energies, in eV", "methods_and_checks": ["DFT, in supercells of 120 to 224 sites, with the screened hybrid HSE06, r²SCAN with 1/ε∞ of exact exchange (DD-r²SCAN), the middle-range hybrid HISS and plain r²SCAN. Each has its own band edges and its own curves, along the line between the two charges' minima. A small v is a vacancy. These missed their lab check: 20 in HSE06, mostly in GaN, were too large by 0.17 eV on average (53% of their mean), as an offset and not a factor, though changes within a host were good to 28%."], "members": [{"member": "(+2/+1)", "note": "Its own record has further notes.", "HSE06": 1.21, "DD-r²SCAN": 1.25, "HISS": 1.48, "r²SCAN": 1.05}, {"member": "(0/-1)", "note": "Its own record has further notes. At the charge 0 the O has left its site for the middle of a C–C bond, and the other guest has moved towards the emptied site, so the pair's name fits poorly. At the charge -1 the O has left its site for the middle of a C–C bond, and the other guest has moved towards the emptied site, so the pair's name fits poorly.", "HSE06": 0.21, "DD-r²SCAN": 0.22, "HISS": 0.28, "r²SCAN": 0.17}, {"member": "(-1/-2)", "note": "Its own record has further notes. At the charge -1 the O has left its site for the middle of a C–C bond, and the other guest has moved towards the emptied site, so the pair's name fits poorly. At the charge -2 the O has left its site for the middle of a C–C bond, and the other guest has moved towards the emptied site, so the pair's name fits poorly.", "HSE06": 0.12, "DD-r²SCAN": 0.12, "HISS": 0.15, "r²SCAN": 0.09}], "agreement": {"margin": 0.03, "all methods": {"on_each_member's_sign": {"agree": 3, "disagree": 0}, "on_each_pair's_order": {"agree": 3, "disagree": 0}}, "DD-r²SCAN against HSE06": {"on_each_member's_sign": {"agree": 3, "disagree": 0}, "on_each_pair's_order": {"agree": 3, "disagree": 0}, "mean_difference": 0.0167, "mean_absolute_difference_as_percent_of_the_mean_size": 3.2, "mean_absolute_difference_in_changes_between_members_as_percent_of_their_mean_size": 3.7}, "HISS against HSE06": {"on_each_member's_sign": {"agree": 3, "disagree": 0}, "on_each_pair's_order": {"agree": 3, "disagree": 0}, "mean_difference": 0.123, "mean_absolute_difference_as_percent_of_the_mean_size": 24.0, "mean_absolute_difference_in_changes_between_members_as_percent_of_their_mean_size": 22.0}, "r²SCAN against HSE06": {"on_each_member's_sign": {"agree": 3, "disagree": 0}, "on_each_pair's_order": {"agree": 3, "disagree": 0}, "mean_difference": -0.0767, "mean_absolute_difference_as_percent_of_the_mean_size": 14.9, "mean_absolute_difference_in_changes_between_members_as_percent_of_their_mean_size": 11.9}}}, {"quantity": "the classical barrier to capturing an electron, in eV, where the level is in the gap and the curves give one under 2.5", "methods_and_checks": ["DFT, in supercells of 120 to 224 sites, with the screened hybrid HSE06, r²SCAN with 1/ε∞ of exact exchange (DD-r²SCAN), the middle-range hybrid HISS and plain r²SCAN. Each has its own band edges and its own curves, along the line between the two charges' minima. A small v is a vacancy. These missed their lab check: half of 16 in HSE06 were 0.12 to 2.3 eV where the measured activation energy is under 0.09, so a high one doesn't show that the real capture is slow."], "members": [{"member": "(+2/+1)", "note": "Its own record has further notes. HSE06's is not found, as too few points count."}, {"member": "(0/-1)", "note": "Its own record has further notes. At the charge 0 the O has left its site for the middle of a C–C bond, and the other guest has moved towards the emptied site, so the pair's name fits poorly. At the charge -1 the O has left its site for the middle of a C–C bond, and the other guest has moved towards the emptied site, so the pair's name fits poorly. HSE06's rests on an extended curve."}, {"member": "(-1/-2)", "note": "Its own record has further notes. At the charge -1 the O has left its site for the middle of a C–C bond, and the other guest has moved towards the emptied site, so the pair's name fits poorly. At the charge -2 the O has left its site for the middle of a C–C bond, and the other guest has moved towards the emptied site, so the pair's name fits poorly.", "HSE06": 0.0, "DD-r²SCAN": 0.04, "HISS": 0.04}]}]}